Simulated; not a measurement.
{"formula": "K4GeO4", "space_group": "P-1", "property": "Seebeck coefficient against doping and temperature", "of": {"carriers": "electrons"}, "method": {"name": "Boltzmann equation at a constant relaxation time, on HSE06's bands with spin–orbit coupling, as our own script fitted them to its levels and r²SCAN's", "program": "The DFT code and BoltzTraP2 26.3.1", "known_error": "In our only tests with gaps over 1 eV in r²SCAN, on three oxides and TiCoSb, whose gaps reach 2.2 eV, it fell short of all 14 measured coefficients, typically by a third. Our checks add no k-points between the lines that a note describes, so a value can occasionally be off by several times what they show, above all where many bands cross near an edge, as in a supercell."}, "notes": ["Each mass is that of one parabolic band with as many electrons and the same conductivity or Seebeck coefficient.", "The values without an axis are for grains of all orientations side by side. In so low a symmetry the axes are the conductivity's principal ones, which are found anew at each doping and temperature.", "While one sign of carrier conducts, the coefficient depends on how the relaxation time changes with energy, and not on its length. The second set of values has scattering in proportion to the density of states, which in doped crystals missed measurements by more, nearly always falling short, and sometimes had the wrong sign.", "The highest power factor is sought among the dopings of 10¹⁷ to 10²¹ per cm³ that give the coefficient the carriers' own sign, and leave the Fermi level within 0.5 eV of the gap.", "Doping only moves the Fermi level in the static crystal's bands, which is crude at 10²¹ per cm³. Phonon drag and polarons are left out, and whether the crystal can be so doped or so heated isn't calculated.", "The remaining notes are on the crystal's structure and ground state.", "The gap in r²SCAN is typically 20 to 30% too narrow, by our tests."], "caution": "Some of these results are doubtful; see the notes after them.", "structure": {"cell": {"a": 6.319, "b": 6.419, "c": 9.308, "alpha": 72.42, "beta": 80.19, "gamma": 66.5}, "sites": [["K", "2i", 0.2175, 0.4641, 0.1254], ["K", "2i", 0.2466, 0.2701, 0.5367], ["K", "2i", 0.2504, 0.9177, 0.3474], ["K", "2i", 0.2803, 0.0023, 0.9428], ["Ge", "2i", 0.2626, 0.6579, 0.7487], ["O", "2i", 0.0435, 0.7926, 0.8767], ["O", "2i", 0.1105, 0.6693, 0.6015], ["O", "2i", 0.4337, 0.3634, 0.8398], ["O", "2i", 0.4415, 0.8268, 0.6849]], "relaxed_in": "r²SCAN", "starting_structure": "a measured one from the Crystallography Open Database"}, "values": {"net_doping_per_cm3": [1e+18, 1e+19, 1e+20, 1e+21], "seebeck_coefficient_microvolt_per_K": {"300 K": [-393, -203, -63, null], "600 K": [-483, -288, -116, null], "900 K": [-536, -339, -157, null]}, "seebeck_coefficient_with_scattering_by_density_of_states_microvolt_per_K": {"300 K": [-348, -163, -40, null], "600 K": [-436, -242, -81, null], "900 K": [-487, -291, -115, null]}, "seebeck_coefficient_by_axis_microvolt_per_K": {"best conducting": {"300 K": [-393, -203, -63, null], "600 K": [-483, -287, -116, null], "900 K": [-536, -340, -157, null]}, "second": {"300 K": [-393, -203, -63, null], "600 K": [-483, -288, -116, null], "900 K": [-536, -340, -157, null]}, "third": {"300 K": [-393, -203, -63, null], "600 K": [-482, -287, -116, null], "900 K": [-536, -339, -157, null]}}, "conductivity_over_relaxation_time_1e18_per_ohm_m_s": {"300 K": [0.061, 0.6, 5.8, null], "600 K": [0.059, 0.59, 5.7, null], "900 K": [0.058, 0.57, 5.6, null]}, "conductivity_over_relaxation_time_by_axis_1e18_per_ohm_m_s": {"best conducting": {"300 K": [0.062, 0.62, 5.9, null], "600 K": [0.06, 0.6, 5.8, null], "900 K": [0.059, 0.59, 5.7, null]}, "second": {"300 K": [0.061, 0.6, 5.8, null], "600 K": [0.059, 0.59, 5.7, null], "900 K": [0.058, 0.57, 5.6, null]}, "third": {"300 K": [0.06, 0.59, 5.7, null], "600 K": [0.058, 0.58, 5.6, null], "900 K": [0.056, 0.56, 5.5, null]}}, "fermi_level_above_the_conduction_band_bottom_eV": {"300 K": [-0.05, 0.02, 0.16, null], "600 K": [-0.16, -0.03, 0.15, null], "900 K": [-0.29, -0.1, 0.13, null]}, "conductivity_mass_in_electron_masses": {"300 K": [0.46, 0.47, 0.49, null], "600 K": [0.48, 0.48, 0.49, null], "900 K": [0.49, 0.49, 0.51, null]}, "seebeck_mass_in_electron_masses": {"300 K": [0.46, 0.46, 0.46, null], "600 K": [0.46, 0.46, 0.47, null], "900 K": [0.46, 0.46, 0.47, null]}, "highest_power_factor_over_relaxation_time_1e10_W_per_m_K2_s": {"300 K": 2.8, "600 K": 7.8, "900 K": 14}, "doping_at_that_power_factor_per_cm3": {"300 K": 3e+19, "600 K": 7e+19, "900 K": 1e+20}, "seebeck_coefficient_at_that_power_factor_microvolt_per_K": {"300 K": -129, "600 K": -136, "900 K": -134}, "gap_of_these_bands_eV": 4.54}, "ground_state": {"method": "r²SCAN", "program": "dft", "energy_above_hull_meV_per_atom": 0, "magnetic_order": "none"}, "notes_on_the_results": {"notes": ["The bands are r²SCAN's, corrected by a fit to HSE06's own levels at 40 k-points. Near the edges the fit misses a point that is left out of it by about 2 meV, on average.", "The bands have a gap of 4.54 eV.", "Within 0.3 eV of their bottom, the conduction bands have minima at Γ (one valley).", "The sums count the calculated bands' states within 1.2 eV of the band edges, with BoltzTraP2's limit on the Fermi function's argument (fd._FD_XMAX) set to 60. For the second set, our script finds the mean squared velocity at each energy in bins of 0.005 meV, on up to eight randomly shifted k-meshes.", "BoltzTraP2 interpolated the bands from 1,298 k-points that symmetry leaves distinct, and misses further points near the edges by about 1 meV. The crystal's lattice planes lie up to 8.9 Å apart, so each k-point near a band edge was put on a line of 16 across the zone, at right angles to those planes. As a check, the sums were repeated with lines of half as many, and with a Fourier series that is smoother from one line to the next, each time with other random shifts. That changes the given tables of Seebeck coefficients and conductivities by 2% or less, with a coefficient's size taken as at least 86 μV/K and at most 500.", "A null Seebeck coefficient at one doping is where the Fermi level would lie over 0.5 eV beyond the gap, which wasn't calculated."]}, "run_times": {"this_property": ["r²SCAN+SOC single point with band energies, 4 runs (18 atoms, 32 k-points): from 28 s (bands at 10 k-points) to 59 s (bands at 102 k-points) on 16 vCPUs (AMD EPYC), summing to 2.7 min.", "Gaussian-process model of a hybrid's correction to the bands, 3 runs: 2 to 3 s each on 4 vCPUs (Intel Xeon), summing to 7 s.", "HSE06+SOC single point with band energies, 3 runs (18 atoms, 18 k-points, light settings): from 69 s to 88 s (both of those: bands at 9 k-points) on 32 vCPUs (AMD EPYC), summing to 4.0 min.", "r²SCAN+SOC single point with band energies, 11 runs (18 atoms, 32 k-points): from 52 s to 1.8 min (both of those: bands at 103 k-points) on 16 vCPUs (Intel Xeon), summing to 14 min.", "BoltzTraP2, band interpolation and Boltzmann transport, 3 runs (18 atoms, 18 bands): from 26 s (1,298 irreducible k-points) to 30 s (650 irreducible k-points) on 4 vCPUs (AMD EPYC), summing to 84 s.", "BoltzTraP2, band interpolation and search for valleys (18 atoms, 18 bands, 176 irreducible k-points): 5 s on 4 vCPUs (AMD EPYC).", "Together these used 6.6 vCPU-hours."]}}